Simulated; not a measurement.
{"formula": "In2SnSe5", "space_group": "P1", "property": "band gap under pressure", "method": {"name": "r²SCAN+rVV10, from cells of slightly less and more volume with the shape and atoms relaxed, at 0 K", "program": "dft", "known_error": "In our tests of r²SCAN on nine mostly stiff crystals without moments, the gap's dE/d ln V was on average 1.0 eV from the measured one and its dE/dP 7 meV per GPa, though a soft crystal's error per GPa can be many times that."}, "notes": ["The slopes leave out spin–orbit coupling, which can change them.", "The remaining notes are on the crystal's structure and ground state.", "The gap in r²SCAN+rVV10 is typically 20 to 30% too narrow, by our tests."], "caution": "Some of these results are doubtful; see the notes after them.", "structure": {"cell": {"a": 6.569, "b": 6.496, "c": 6.997, "alpha": 70.4, "beta": 70.43, "gamma": 69.76}, "sites": [["In", "1a", 0, 0, 0], ["In", "1a", 0.4419, 0.3858, 0.8248], ["Sn", "1a", 1.0078, 0.5874, 0.5747], ["Se", "1a", 0.0105, 0.6144, 0.9385], ["Se", "1a", 0.2162, 0.8541, 0.2907], ["Se", "1a", 0.2765, 0.1749, 0.6564], ["Se", "1a", 0.6005, 0.213, 0.1382], ["Se", "1a", 0.6604, 0.6114, 0.4888]], "relaxed_in": "r²SCAN+rVV10", "starting_structure": "a calculated one from the Alexandria database"}, "values": {"gap_slope_with_pressure_meV_per_GPa": -33.6, "gap_slope_with_log_volume_eV": 0.52, "least_direct_gap_slope_with_log_volume_eV": 0.52, "hydrostatic_bulk_modulus_GPa": 15.5}, "ground_state": {"method": "r²SCAN+rVV10", "program": "dft", "energy_above_hull_meV_per_atom": 112, "band_gap_eV": 1.25, "band_gap_with_spin_orbit_eV": 1.2, "magnetic_order": "none"}, "notes_on_the_results": {"notes": ["With 2% less and more volume (steps of 0.02 in ln V), and the shape and atoms relaxed, the pressure changes by +0.33 and −0.30 GPa, which is a bulk modulus of 15.5 GPa. Each 1% of volume changes a by 0.21%, b by 0.53% and c by 0.10%, and the angles too.", "The r²SCAN+rVV10 gap changes by −11 meV when squeezed and by +9 meV when stretched, so dE/d ln V is 0.52 eV and dE/dP is −33.6 meV per GPa.", "The gap stays direct, so the least direct gap has nearly the same slope.", "A slope of under 1 eV in the volume is within the method's error, so even its sign is unsure."]}, "run_times": {"this_property": ["r²SCAN+rVV10 relaxation in a fixed cell, 11 runs (8 atoms, 175 k-points): from 31 s (3 steps) to 61 s (5 steps) on 16 vCPUs (AMD EPYC), summing to 7.8 min.", "r²SCAN+rVV10 single point with band energies, 3 runs (8 atoms, 36 k-points, bands at 68 k-points): 8 to 11 s each on 16 vCPUs (AMD EPYC), summing to 29 s.", "Together these used 2.2 vCPU-hours."]}}